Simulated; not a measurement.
{"formula": "Cu3MgMn4O12", "space_group": "Im-3", "property": "refractive index and optical absorption", "method": {"name": "r²SCAN+U by independent particles, moved to HSE06's gap, without excitons, local fields, phonons or spin–orbit coupling", "program": "dft", "known_error": "We have no test on magnets, and in our tests on 54 other crystals with direct gaps over 1.2 eV, it missed the refractive index measured below the gap by 3% on average."}, "notes": ["HSE06 can hold up moments and open a false gap in a compound that is really a metal, as many with one d electron or a mixed valence are.", "The onsets share the error of HSE06's gap. In our tests on 44 magnetic insulators of 3d metals, HSE06 missed the measured gap, mostly an edge of absorption, by 0.7 eV on average, and was usually too wide.", "The remaining notes are on the crystal's structure and ground state.", "r²SCAN binds monovalent Cu in oxides too weakly against divalent Cu and the metal, by about 0.1 eV for each Cu atom in our test against measurement. So it makes Cu₂O unstable against CuO and Cu, though the real one is stable.", "r²SCAN+U can choose the wrong magnetic order, or give one to a crystal that really has none."], "caution": "Some of these results are doubtful; see the notes after them.", "structure": {"cell": {"a": 7.16}, "sites": [["Cu", "6b", 0, 0.5, 0.5], ["Mg", "2a", 0, 0, 0], ["Mn", "8c", 0.25, 0.25, 0.25], ["O", "24g", 0, 0.1787, 0.2989]], "relaxed_in": "r²SCAN+U (U = 1.7 eV on Mn)", "starting_structure": "a calculated one from the Alexandria database"}, "values": {"refractive_index_at_long_wavelengths": 2.77, "electronic_permittivity": 7.67, "refractive_index_at_589_nm": 3.19, "abbe_number": null, "onset_of_direct_absorption_at_1_per_μm_eV": 2.18, "onset_above_band_gap_eV": 0.82, "onset_of_direct_absorption_at_10_per_μm_eV": 2.75, "direct_absorption_at_589_nm_per_μm": 0, "efficiency_of_an_ideal_solar_cell_0.5_μm_thick_by_direct_absorption_percent": 10.5}, "ground_state": {"method": "r²SCAN+U", "program": "dft", "energy_above_hull_meV_per_atom": 66, "magnetic_order": "ferrimagnetic"}, "notes_on_the_results": {"notes": ["Every transition is moved up by 1.30 eV, which makes the least direct gap 2.11 eV, as in HSE06. The band gap in HSE06 is 1.36 eV, and without a phonon or the flip of a spin nothing is absorbed between the two.", "The transition across r²SCAN+U's least direct gap, at Γ, is forbidden or nearly so: its Kane energy 2|p|²/m is under 0.01 eV. The first transition at that point whose mean Kane energy is 1 eV or more lies 0.85 eV higher.", "Up to 9 eV, the mean ε₂, smoothed by 0.1 eV, has peaks of 8.9 at 3.1 eV and 9.6 at 5.0 eV.", "The index rises by 0.3800 from 656 to 486 nm, for an Abbe number of 5.8, which doesn't count, since the crystal absorbs at or near those wavelengths.", "Sunlight (AM1.5G) offers 34.4 mA/cm² above the band gap of 1.36 eV, of which a film 500 nm thick on a mirror, with no reflection at its front, absorbs 11.0 by direct transitions. With only the radiative loss of a perfect absorber with that gap, a film's efficiency would be 10.5%. That is as uncertain as the absorption near the edge.", "The shift exceeds the gap that it corrects, so the strength of the absorption near the edge is uncertain. Where that absorption is strong, the index is uncertain too, even at long wavelengths. In a magnet one shift for all transitions is crude, and those within an ion's own shell, which colour many such crystals, are missing.", "The remaining notes are on the crystal's structure and ground state.", "The crystal has moments on Cu, which has no U, and in our tests on such compounds so narrow a gap in r²SCAN+U was typically a seventh of HSE06's."]}, "run_times": {"this_property": ["HSE06 single point with band energies (20 atoms, 32 k-points, bands at 1 k-point, spin-polarised): 18 s on 16 vCPUs (AMD EPYC).", "r²SCAN+U single point with independent-particle optics (20 atoms, 6×6×6 k-mesh, 171 bands, k·p interpolation between the k-points, spin-polarised): 2.5 min on 4 vCPUs (Intel Xeon).", "r²SCAN+U single point with independent-particle optics (20 atoms, 6×6×6 k-mesh, 1 k-point for the optics, 45 empty bands, spin-polarised): 81 s on 4 vCPUs (Intel Xeon).", "Together these used 20 vCPU-minutes."]}}